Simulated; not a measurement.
{"property": "adsorption energy", "adsorbate": "MoCl5", "adsorbate_name": "molybdenum pentachloride", "adsorbate_formula": "Cl5Mo", "surface": "bare α-MoO₃(010)", "series": ["Adsorption of compounds of Mo on bare α-MoO₃(010), changing the ligands", "Adsorption of MoCl5 on bare oxides, changing the oxide"], "definition": "The energy of the slab with one adsorbate, less those of the relaxed clean slab and the free adsorbate, so that a negative one means binding. It has no zero-point, thermal or spin–orbit term.", "method": "Plane-wave PAW DFT, with a dipole correction and Gaussian smearing of 0.01 eV, extrapolated to none. r²SCAN+rVV10 relaxed the slabs at a cutoff of 570 eV with a shifted 2×2 mesh. rev-vdW-DF2, RPBE-D3 and HSE06-D3 are self-consistent single points on those structures, at 510 eV. D3 is the dftd3 library's, with zero damping for RPBE and Becke–Johnson damping for HSE06. The free adsorbate is in a box, at Γ. The DFT code's cutoffs are the middle of a smooth edge, and its single points have its search for lower electronic states. Its runs with the adsorbate are spin-polarised, with the total moment held. This state may have a partly filled band, so it and the clean slab also had single points with a shifted 4×4 mesh. Those move its energy in r²SCAN+rVV10 only by 0.00 eV, and the first mesh's values are kept.", "slab": "The slab was cut from the bulk crystal, with one double layer of octahedra, of which the lower Mo and two in three of their O are held. Its cell has 54 O and 18 Mo, and one adsorbate on one side, which is 0.77 per nm².", "search": "The learned potential PET-MAD with D3 and another learned potential proposed poses from 208 starts and 48 further moves. DFT took a few steps in 10 trials, and went on to relax 4. The search was for the whole molecule, and didn't look for its reactions, whose products may lie much lower. Starts were put in contact, so a barrier may lie between the gas and a structure here.", "known_errors": "Against 25 measured energies of small molecules on bare MgO, TiO₂ and ZnO, r²SCAN+rVV10 passed our check. It missed them by 0.12 eV on average (20% of their mean), always binding too strongly, and changes between like cases by 0.08 eV (23%). The other methods' errors in the energies were 9% in rev-vdW-DF2, 17% in RPBE-D3, 24% in HSE06-D3 and 19% in ωB97M-V. None of those adsorbates had Cl or Mo, so this case counts as unchecked. In 76 adsorptions of molecules on silicon and, less often, its oxide and nitride, mostly weak ones, the mean differences from our values corrected to CCSD(T) were 8% (0.05 eV) for r²SCAN+rVV10, 10% for rev-vdW-DF2, 12% for ωB97M-V, 15% for RPBE-D3 and 17% for HSE06-D3. In 70 random cases, two searches that were at least as thorough as this one differed by over 0.05 eV in five (by up to 1.2 eV, or about 50%), and in a sixth only one of them found a minimum with the molecule whole. So a lower structure is missed in a few per cent or more. In 25 cases, 1.3 to 2 times the area moved the energy by 0.02 eV on average (1%), and 0.19 at most. In 27 cases on nine crystalline faces, a slab half as thick again moved it by 0.01 eV on average (1%) and 0.08 at most, but on rutile TiO₂(110) the thickness moved it by up to 0.3 eV (12%).", "notes": ["The face's indices are those of the setting Pbnm. The slab is one sheet, which is too thin for a step that removes Mo."], "doubts": ["Some of these results are doubtful; see the notes after them."], "adsorption_energy_eV": {"r²SCAN+rVV10": -0.79, "rev-vdW-DF2": -0.75, "RPBE-D3": -0.62, "HSE06-D3": -0.75}, "agreement": "The 4 functionals agree on the sign. They span 0.17 eV, or 22% of r²SCAN+rVV10's value.", "log10_of_the_desorption_rate_per_s": {"about": "Only an estimate, which takes the binding energy for the barrier. Its prefactor of 1e16 per second is assumed, and could be off by two or three powers of ten. Each 0.1 eV of error in the energy is about another, and r²SCAN+rVV10 mostly binds too strongly, so the true rate is probably higher, and may lie outside the range. A reaction may come first.", "150 °C": {"r²SCAN+rVV10": 7, "range_over_the_functionals": [7, 9]}, "300 °C": {"r²SCAN+rVV10": 9, "range_over_the_functionals": [9, 11]}}, "in_r²SCAN+rVV10": {"geometry": {"about": "A bond here is a distance within 0.4 Å of the sum of two covalent radii, or 0.3 Å with H.", "binding": "Its Mo is bonded to 1 O of the surface.", "bonds_to_the_surface": {"adsorbate Mo (which had bonds to 5 Cl) to surface O (which had bonds to 1 Mo)": {"ang": [2.12], "bond_index_ICOBI": [0.34]}}, "height_of_its_lowest_Cl_over_the_outermost_O_ang": 1.73, "its_most_changed_bonds_free_and_adsorbed_ang": {"Mo–Cl": [[2.222, 2.287], [2.235, 2.284], [2.306, 2.317], [2.307, 2.313]]}, "largest_move_in_the_slab_but_for_H_ang": {"O": 0.07}, "shortest_distance_to_its_periodic_images_ang": 7.82}, "parts_of_the_energy_eV": {"straining_the_slab": 0.12, "straining_the_adsorbate": 0.41, "joining_the_two_in_those_shapes": -1.32}, "rVV10's_term_within_the_whole_eV": -0.48, "bader_charges_e": {"net_on_the_adsorbate's_atoms": 0.17, "at_its_closest_bonds_before_and_after": {"adsorbate Mo (which had bonds to 5 Cl)": [2.08, 2.22], "surface O (which had bonds to 1 Mo)": [-0.71, -0.9]}}, "dipole_of_the_free_adsorbate_debye": 0.6, "shift_of_the_vacuum_level_on_adsorption_eV": 0.08, "moments_muB": {"free_adsorbate": 1.0, "clean_slab": 0.0, "slab_with_the_adsorbate": 1.0, "of_which_on_the_adsorbate_by_hirshfeld": 0.77}, "vibrations": {"about": "Harmonic and unscaled. The slab is fixed but for atoms bonded to the adsorbate (unless 6.5 or more times as heavy as their partner), so some modes are partly the slab's. The zero-point change is with all of it fixed. The adsorbed list has only modes with over 12% of their kinetic energy on the adsorbate, so it may lack the Mo–O stretching against the surface, in which mostly the slab's lighter atom moves. Modes against the surface are rough, and those under 100 cm⁻¹ aren't listed.", "free_per_cm": [442, 415, 394, 383, 321, 184, 177, 175, 147, 123], "adsorbed_per_cm": [415, 380, 371, 359, 299, 198, 176, 165, 160, 144, 105], "change_of_zero_point_energy_on_adsorption_eV": 0.02}, "other_relaxed_structures": [{"binding": "It is split into Cl4MoO (with O from the slab, with no bond to the surface) and Cl (bonded to the surface's Mo). Within the adsorbate 1 Mo–Cl bond opened. Within the slab 1 Mo–O bond opened.", "energy_from_the_same_zero_eV": -0.75}], "structure": {"about": "In Å, from the slab's nearest atom, with z along the outward normal.", "cell_ang": [[11.036, 0.0, 0.0], [0.0, 11.71, 0.0], [0.0, 0.0, 27.0]], "adsorbate": ["Mo 0.01 0.01 2.12", "Cl 0.04 0.03 4.36", "Cl 1.67 1.62 1.98", "Cl -1.65 -1.60 2.05", "Cl -1.55 1.64 1.75", "Cl 1.57 -1.62 1.74"], "nearest_atoms_of_the_slab": ["O 0.00 0.00 0.00", "O -3.73 0.01 0.01", "O 3.75 0.02 0.02", "O -0.01 -3.91 0.02", "O 0.01 3.96 0.01", "O 3.68 -3.88 0.02", "O -3.68 3.92 0.03", "O 3.68 3.92 0.03", "O -3.68 -3.88 0.02", "Mo 0.00 0.18 -1.71"]}}, "orbital_levels_from_the_vacuum_eV": {"about": "A thin slab's edges differ from a thick crystal's, and may be those of either face. An empty level within 1.2 eV of the vacuum is left out.", "r²SCAN+rVV10": {"clean_slab_over_the_whole_zone": {"highest_filled": -8.9, "lowest_empty": -6.58}, "free_adsorbate": {"highest_filled": -6.44, "lowest_empty": -5.95}, "clean_slab_on_the_mesh": {"highest_filled": -9.01, "lowest_empty": -6.4}, "with_the_adsorbate_on_the_mesh": {"highest_filled": -6.69, "lowest_empty": -6.48, "shares_of_those_on_the_adsorbate": [0.78, 0.06]}}, "HSE06": {"clean_slab_over_the_whole_zone": {"highest_filled": -9.62, "lowest_empty": -6.35}, "free_adsorbate": {"highest_filled": -7.36, "lowest_empty": -5.7}, "clean_slab_on_the_mesh": {"highest_filled": -9.74, "lowest_empty": -6.15}, "with_the_adsorbate_on_the_mesh": {"highest_filled": -7.45, "lowest_empty": -6.6, "shares_of_those_on_the_adsorbate": [0.92, 0.0]}}}, "notes_on_the_results": {"doubts": ["With the adsorbate the slab has little or no gap in r²SCAN+rVV10, so the energy may depend more than usual on the cell, the mesh and the functional."]}, "runs_below": "They are those on the slab with its adsorbate, and any that ran out of memory. The references' had like inputs, and are left out with their warnings. The first steps were stopped after six on purpose, which the DFT code can call a failure.", "run_times": ["relaxations with a learned potential, and not DFT (78 atoms): 68 s on one shared H100.", "search for poses with the learned potential PET-MAD-S 1.6.0 and D3 (78 atoms): 1,373 s on 16 vCPUs (AMD EPYC).", "r²SCAN+rVV10 first steps from several poses in the DFT code, 3 runs (78 atoms): 2,425 to 4,248 s each on 8 vCPUs (Intel Xeon).", "r²SCAN+rVV10 relaxation, 4 runs (78 atoms): 331 to 1,308 s each on 8 vCPUs (AMD EPYC, Intel Xeon).", "run in the DFT code that needed more memory, 2 runs: 595 to 2,929 s each on 8 vCPUs (AMD EPYC, Intel Xeon).", "r²SCAN+rVV10 forces at displaced structures, for vibrations, in the DFT code (78 atoms): 5,496 s on 16 vCPUs (Intel Xeon).", "r²SCAN+rVV10 single point (78 atoms): 524 s on 16 vCPUs (AMD EPYC).", "r²SCAN+rVV10 single point (78 atoms): 1,117 s on 8 vCPUs (Intel Xeon).", "rev-vdW-DF2 and RPBE single points (78 atoms): 580 s on 8 vCPUs (Intel Xeon).", "run in the DFT code that needed more memory: 5,299 s on 16 vCPUs (Intel Xeon).", "HSE06 single point (78 atoms): 1,757 s on 32 vCPUs (Intel Xeon).", "r²SCAN+rVV10 single point (78 atoms): 295 s on 32 vCPUs (AMD EPYC)."]}